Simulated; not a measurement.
{"formula": "Pb2VO(PO4)2", "space_group": "P2_1/c", "property": "refractive index and optical absorption", "method": {"name": "r²SCAN+U by independent particles, moved to HSE06's gap, without excitons, local fields, phonons or spin–orbit coupling", "program": "dft", "known_error": "We have no test on magnets, and in our tests on 54 other crystals with direct gaps over 1.2 eV, it missed the refractive index measured below the gap by 3% on average."}, "notes": ["In a magnet one shift for all transitions is crude, and those within an ion's own shell, which colour many such crystals, are missing. If p, d or f levels of Pb form a band edge, spin–orbit coupling mixes them, which can brighten a weak or forbidden transition, though not one that parity forbids, and can shrink the spread between polarisations.", "The onsets share the error of HSE06's gap. In our tests on seven magnetic oxides of Ti or V, HSE06's gap was 0.9 to 2.2 eV wider than the measured one.", "Coordinates of k are in the reciprocal axes of the conventional cell.", "The remaining notes are on the crystal's structure and ground state.", "r²SCAN+U can choose the wrong magnetic order, or give one to a crystal that really has none.", "A U can give moments to a compound with one d electron that really has none, as it does the metal SrVO₃, and VO₂, whose ions really pair."], "caution": "Some of these results are doubtful; see the notes after them.", "structure": {"cell": {"a": 9.872, "b": 9.061, "c": 8.774, "beta": 100.51}, "sites": [["Pb", "4e", 0.1396, 0.1926, 0.0205], ["Pb", "4e", 0.2158, 0.643, 0.8941], ["V", "4e", 0.437, 0.0009, 0.7425], ["P", "4e", 0.0756, 0.5468, 0.232], ["P", "4e", 0.4671, 0.2498, 0.4958], ["O", "4e", 0.0565, 0.0991, 0.3777], ["O", "4e", 0.0601, 0.1213, 0.7509], ["O", "4e", 0.0903, 0.6177, 0.3958], ["O", "4e", 0.2048, 0.5847, 0.164], ["O", "4e", 0.3703, 0.1518, 0.5731], ["O", "4e", 0.3712, 0.1493, 0.8839], ["O", "4e", 0.4008, 0.5347, 0.7239], ["O", "4e", 0.4289, 0.6617, 0.3885], ["O", "4e", 0.4384, 0.6505, 0.0807]], "relaxed_in": "r²SCAN+U (U = 1 eV on V)", "starting_structure": "a measured one from the Crystallography Open Database"}, "values": {"refractive_index_at_long_wavelengths": 1.88, "electronic_permittivity": 3.54, "refractive_index_at_589_nm": 1.91, "refractive_index_at_589_nm_by_polarisation": {"at 3° from c": 1.87, "along b": 1.88, "nearly perpendicular to the bc plane": 1.98}, "birefringence_at_long_wavelengths": 0.109, "birefringence_at_589_nm": 0.117, "abbe_number": 39, "onset_of_direct_absorption_at_1_per_μm_eV": 4.01, "onset_above_band_gap_eV": 0.11, "onset_of_direct_absorption_at_10_per_μm_eV": 6.01, "direct_absorption_at_589_nm_per_μm": 0, "efficiency_of_an_ideal_solar_cell_0.5_μm_thick_by_direct_absorption_percent": 0.0}, "ground_state": {"method": "r²SCAN+U", "program": "dft", "energy_above_hull_meV_per_atom": 0, "magnetic_order": "antiferromagnetic", "kind_of_order_is_decided_in_this_method": false}, "notes_on_the_results": {"notes": ["Every transition is moved up by 1.65 eV, which makes the least direct gap 3.90 eV, as in HSE06. That is also its band gap.", "The transition across r²SCAN+U's least direct gap, at the zone-boundary point k = (0, 0, 0.5), is forbidden or nearly so: its Kane energy 2|p|²/m is under 0.01 eV. The first transition at that point whose mean Kane energy is 1 eV or more lies 2.62 eV higher.", "Some polarisation reaches 1 per μm at 3.98 eV, but from 4.23 to 4.73 eV none does, and only at 5.21 eV do they all. The first polarisation lies along b and the last nearly perpendicular to the ab plane, 90° apart. In between, the strongest absorption falls back to 0.00 per μm, at 4.39 eV.", "Up to 11 eV, the mean ε₂, smoothed by 0.1 eV, has peaks of 0.54 at 5.5 eV and 5.7 at 8.7 eV.", "A weaker band lies below the main absorption, and the onset at 1 per μm may be either's.", "The remaining notes are on the crystal's structure and ground state.", "The magnetic order is undecided, since the lowest states are too close to rank with confidence.", "The gap depends on the order: in r²SCAN+U and on the same k-points, another state, with a net moment of 1.0 μB per formula unit, has a gap that is 0.23 eV narrower."]}, "run_times": {"this_property": ["HSE06 single point with band energies (56 atoms, 12 k-points, bands at 6 k-points, spin-polarised): 68 s on 32 vCPUs (AMD EPYC).", "r²SCAN+U single point with independent-particle optics (56 atoms, 60 k-points, 395 bands, k·p interpolation between the k-points, spin-polarised): 5.9 min on 16 vCPUs (AMD EPYC).", "r²SCAN+U single point with independent-particle optics (56 atoms, 60 k-points, 1 k-point for the optics, 99 empty bands, spin-polarised): 7.4 min on 16 vCPUs (AMD EPYC).", "Together these used 4.2 vCPU-hours."]}}